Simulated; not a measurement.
{"material": "amorphous Si₆₀Ca₃₀Al₁₀ oxide", "nominal_atomic_percent": {"Al": 3.77, "Ca": 11.32, "O": 62.26, "Si": 22.64}, "how_its_cells_were_made": "The learned potential PET-MAD-S 1.6 cooled 6 melts of about 101 atoms (starting temperature 3800 to 4200 K) at 84 to 93 K/ps, with its pressure corrected to DFT's, to 45% of their starting temperature, and then to 300 K in a few ps. VASP, in r²SCAN+rVV10 without spin, then relaxed each glass's atoms and volume at 0 K. Springs kept the hot anions from pairing. So fast a quench leaves more disorder than a real glass has, and the composition may really crystallise or unmix.", "cell": "Number 3 of 5. One cell's values scatter about the glass's.", "atoms_in_the_cell": {"Al": 4, "Ca": 12, "O": 64, "Si": 23}, "structure": {"method": "A learned potential's quench, last relaxed in r²SCAN+rVV10 by our DFT code.", "cubic_cell_side_angstrom": 11.071, "positions_angstrom": {"Al": [[2.12, 9.84, 6.49], [0.28, 4.88, 0.64], [6.37, 2.72, 9.87], [6.05, 0.77, 4.2]], "Ca": [[0.3, 3.89, 3.99], [4.97, 6.35, 9.57], [1.41, 7.47, 8.62], [3.89, 1.4, 6.61], [8.52, 2.57, 2.62], [2.21, 9.87, 10.9], [7.31, 6.25, 1.49], [8.39, 2.11, 6.38], [0.16, 7.99, 5.06], [7.35, 8.19, 4.33], [9.87, 10.15, 7.44], [2.16, 5.0, 6.33]], "O": [[1.03, 2.99, 5.86], [7.05, 6.85, 10.45], [2.03, 0.61, 2.82], [9.23, 9.4, 5.3], [9.37, 5.96, 9.21], [5.21, 4.06, 3.94], [6.15, 10.19, 1.18], [0.84, 0.95, 10.28], [10.4, 1.28, 7.14], [3.7, 8.98, 6.26], [6.29, 4.54, 6.4], [10.88, 2.24, 2.65], [9.52, 1.92, 0.17], [5.14, 10.98, 7.85], [5.07, 8.41, 8.35], [4.16, 0.54, 4.48], [6.69, 1.93, 8.35], [0.71, 8.88, 6.95], [3.12, 2.44, 10.42], [0.96, 6.24, 10.84], [9.65, 4.51, 0.68], [6.04, 2.06, 5.53], [1.87, 6.52, 4.33], [9.62, 10.6, 10.29], [7.75, 3.62, 10.26], [9.07, 9.63, 2.78], [5.83, 1.48, 10.98], [7.14, 6.53, 7.98], [6.19, 10.11, 3.8], [0.53, 5.46, 7.89], [5.15, 3.97, 9.98], [10.13, 3.53, 9.2], [9.2, 4.48, 7.01], [3.12, 7.67, 10.33], [1.84, 0.55, 6.65], [10.77, 0.03, 4.02], [3.87, 9.83, 2.53], [2.53, 7.13, 1.75], [1.54, 2.51, 8.33], [8.96, 3.76, 4.56], [3.35, 5.21, 0.01], [2.07, 9.83, 4.64], [8.0, 6.22, 5.47], [0.38, 8.88, 10.03], [6.92, 10.62, 9.67], [10.58, 5.79, 5.13], [7.79, 10.99, 7.14], [9.49, 8.22, 0.64], [6.93, 4.14, 1.96], [4.37, 3.39, 1.52], [8.89, 8.41, 9.16], [5.94, 7.9, 2.5], [4.46, 10.29, 10.29], [11.04, 11.04, 1.37], [8.8, 7.07, 2.92], [0.21, 7.91, 2.68], [6.18, 1.85, 2.82], [0.77, 5.28, 2.27], [0.95, 3.48, 10.96], [8.19, 0.72, 4.27], [2.73, 9.86, 8.48], [3.53, 6.52, 7.5], [5.67, 7.18, 6.01], [3.91, 3.55, 6.19]], "Si": [[5.66, 3.35, 2.52], [1.56, 2.42, 9.95], [4.31, 9.84, 8.71], [9.21, 5.07, 5.45], [9.24, 10.54, 4.15], [5.87, 10.96, 10.89], [6.73, 0.3, 8.23], [6.75, 6.06, 6.5], [0.42, 0.77, 2.76], [10.5, 0.65, 11.06], [5.33, 3.56, 5.48], [9.27, 3.44, 10.59], [4.4, 7.75, 6.94], [8.1, 6.94, 9.26], [10.18, 4.88, 8.28], [3.05, 10.7, 3.7], [9.9, 8.98, 10.34], [0.84, 1.82, 6.95], [5.49, 9.43, 2.48], [1.4, 6.69, 2.83], [9.69, 8.2, 2.26], [3.97, 3.68, 11.06], [2.47, 6.58, 0.22]]}}, "density": {"method": "The volume that VASP's r²SCAN+rVV10 gave after the learned potential's quench.", "known_error": "It was 4% from the measured density (root mean square) in 45 oxide glasses and dense films.", "g_per_cm3": 2.76}, "thermal_conductivity": {"method": "Calculated by the harmonic theory of Allen and Feldman, in r²SCAN+rVV10 without spin, by our plane-wave PAW DFT code. That relaxed the cell's atoms again at its volume, to 0.003 eV/Å, and found its force constants by perturbation theory, at 500 eV and Γ. They were interpolated to 4×4×4 wavevectors, with the long-ranged forces of the Born charges. A mode's diffusivity sums its couplings to the others by the heat flux, and we gave that sum's delta function a Gaussian's standard deviation of 1.3 meV, which is four spacings of the lower half of the modes. The modes have Bose–Einstein statistics, and the structure is frozen at every temperature. Anharmonicity, the long free paths of sound waves, any electrons' heat and a film's interfaces are left out.", "known_error": "It usually reads low, and it failed its check on films. For about 55 bulk oxide glasses at room temperature, it gave a median 0.8 of the measured value, and 0.65 to 1.1 for eight in ten. About a quarter of those were measured as diffusivities, which we multiplied by our own heat capacities. For 19 oxide and nitride films the median was 0.8 too, but that range was 0.5 to 1.6, and it predicted the changes between one laboratory's films no better than assuming none. In–Zn and In–Ga–Zn oxides read 0.45 to 0.75, and no oxide of Hf or Zr could be checked. Other temperatures are nearly unchecked, and the cold values can be much lower still, as Si₃N₄'s was at 100 K.", "at_300_k_w_per_m_k": 0.902, "along_x_y_and_z_at_300_k_w_per_m_k": [0.966, 0.865, 0.876], "by_temperature_w_per_m_k": {"100 K": 0.474, "150 K": 0.649, "200 K": 0.764, "250 K": 0.844, "300 K": 0.902, "400 K": 0.98, "500 K": 1.03, "600 K": 1.06}}, "dielectric_response": {"method": "Perturbation theory in r²SCAN+rVV10 by our DFT code, on a shifted 2×2×2 mesh, with the ions' part from the harmonic modes at Γ. One soft mode can dominate that part in a cell.", "known_error": "These weren't themselves checked against measurements. In 356 oxide cells both constants were a median 2% above those of a method in VASP, whose static constant erred by about 25% against measured oxides. That one was 1.6 to 1.8 times too high for five of nine films with much La or Zr, and only 0.4 to 0.6 of the four highest measured constants, those of Nb₂O₅, SrTa₂O₆, LaLuO₃ and a bismuth borate.", "electronic_dielectric_constant": 2.58, "static_dielectric_constant": 7.23, "mean_born_charges_e": {"Al": 2.74, "Ca": 2.35, "O": -1.74, "Si": 3.14}}, "notes_on_the_results": {"remarks": ["One melt gave no relaxation. The relaxation stalled."]}, "run_times": ["r²SCAN+rVV10 relaxation, perturbation theory with a field and Allen–Feldman sums in our DFT code (103 atoms): 446 s on 16 vCPUs (AMD EPYC)."]}